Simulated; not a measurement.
{"formula": "ZrTiO4", "space_group": "P2_12_12", "property": "Bader charges", "method": {"name": "r²SCAN, with Bader's analysis of the density", "program": "our DFT code", "known_error": "In our tests on over 100 crystals, our DFT code's and VASP's mean charges of an element differed by 0.01 e in the median, and by about 0.3 e at most, in perchlorates, where our DFT code's match a calculation with all the electrons."}, "notes": ["Sites are numbered by element in the order of the structure's list, and are given only where an element's atoms differ by 0.05 e or more.", "A Bader charge is not an oxidation state: in a salt it's usually smaller, and in an alloy it also counts how the atoms share the space.", "Our own script averages the atoms' charges, and gives any maximum of the density on a bond between two like atoms of a non-metal or metalloid to those atoms.", "The remaining notes are on the crystal's structure and ground state.", "In a wide-gap oxide of Ti, V, Nb, Ta, Mo or W, the gap in r²SCAN is typically 0 to 15% below the measured edge of absorption, by our tests."], "values": {"mean_charges_e": {"Zr": 2.69, "Ti": 2.38, "O": -1.27}, "charges_of_unlike_sites_e": {"O1": -1.3, "O2": -1.23}, "mean_basin_volumes_Å3": {"Zr": 10.0, "Ti": 7.1, "O": 12.8}}, "structure": {"cell": {"a": 4.738, "b": 5.096, "c": 5.648}, "sites": [["Zr", "2a", 0, 0, 0.0769], ["Ti", "2b", 0, 0.5, 0.4305], ["O", "4c", 0.2169, 0.6607, 0.1493], ["O", "4c", 0.2381, 0.1772, 0.375]], "relaxed_in": "r²SCAN", "starting_structure": "a calculated one from the Materials Project"}, "ground_state": {"method": "r²SCAN", "program": "our DFT code", "energy_above_hull_meV_per_atom": 56, "magnetic_order": "none"}, "notes_on_the_results": {"notes": ["The remaining notes are on the crystal's structure and ground state.", "Another structure of this formula, one from Alexandria in space group P2/c, lies 52 meV per atom below the crystal."]}, "run_times": {"this_property": ["Our DFT code, r²SCAN single point with Bader charges (12 atoms, 300 k-points): 23 s on 4 vCPUs (AMD EPYC)."]}}